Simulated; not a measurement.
{"formula": "K3V5O14", "space_group": "P31m", "property": "infrared spectrum", "method": {"name": "r²SCAN, from the harmonic vibrations at Γ and the Born charges", "program": "dft", "known_error": "In our tests of r²SCAN on 200 measured infrared and Raman lines of 41 crystals, half of the frequencies were within 1.6% and nine in ten within 7%, soft ones worst, but no intensity was compared with a measurement."}, "notes": ["By symmetry, the optical modes are 12A1 + 21E, seen in both Raman and infrared spectra; and 9A2, seen in neither.", "Only a few kinds of bond are examined in naming a mode's motion, so it may also stretch others.", "The lines are at their harmonic, transverse frequencies. Stability away from Γ wasn't calculated. Intensities are areas, averaged over directions and for a mole of the formula as it's written. A relative one has the largest as 100, and is null where symmetry forbids the line. Brackets give the direction of the field that is absorbed. Only the main shares of the kinetic energy are given.", "The remaining notes are on the crystal's structure and ground state.", "In our tests on thirteen oxides of pentavalent V, the gap in r²SCAN was from 13% narrower than the measured one to 30% wider, and more often wider."], "values": {"infrared_active_lines": 33, "strongest_line_cm-1": 662, "its_intensity_km_per_mol": 8888, "total_intensity_km_per_mol": 31020, "highest_polar_longitudinal_frequency_cm-1": 1056, "lines": [{"frequency_cm-1": 66, "symmetry": "A2", "relative_intensity": null, "raman_active": false, "kinetic_energy": "O 81%, V 18%"}, {"frequency_cm-1": 67, "symmetry": "E (⊥ c)", "relative_intensity": 0, "raman_active": true, "kinetic_energy": "K 50%, O 36%"}, {"frequency_cm-1": 73, "symmetry": "A1 (∥ c)", "relative_intensity": 0, "raman_active": true, "kinetic_energy": "K 86%"}, {"frequency_cm-1": 86, "symmetry": "A1 (∥ c)", "relative_intensity": 0, "raman_active": true, "kinetic_energy": "O 65%, K 18%, V 18%"}, {"frequency_cm-1": 89, "symmetry": "E (⊥ c)", "relative_intensity": 0, "raman_active": true, "kinetic_energy": "K 48%, O 37%"}, {"frequency_cm-1": 106, "symmetry": "E (⊥ c)", "relative_intensity": 1, "raman_active": true, "kinetic_energy": "K 45%, O 40%"}, {"frequency_cm-1": 107, "symmetry": "A2", "relative_intensity": null, "raman_active": false, "kinetic_energy": "O 50%, K 31%, V 19%"}, {"frequency_cm-1": 117, "symmetry": "E (⊥ c)", "relative_intensity": 0, "raman_active": true, "kinetic_energy": "K 86%"}, {"frequency_cm-1": 128, "symmetry": "A1 (∥ c)", "relative_intensity": 2, "raman_active": true, "kinetic_energy": "K 76%"}, {"frequency_cm-1": 129, "symmetry": "A2", "relative_intensity": null, "raman_active": false, "kinetic_energy": "K 57%, O 25%, V 17%"}, {"frequency_cm-1": 132, "symmetry": "E (⊥ c)", "relative_intensity": 2, "raman_active": true, "kinetic_energy": "K 45%, O 41%"}, {"frequency_cm-1": 143, "symmetry": "E (⊥ c)", "relative_intensity": 3, "raman_active": true, "kinetic_energy": "O 74%, V 23%"}, {"frequency_cm-1": 158, "symmetry": "A2", "relative_intensity": null, "raman_active": false, "kinetic_energy": "V 51%, O 39%"}, {"frequency_cm-1": 167, "symmetry": "E (⊥ c)", "relative_intensity": 4, "raman_active": true, "kinetic_energy": "O 66%, V 32%"}, {"frequency_cm-1": 213, "symmetry": "A1 (∥ c)", "relative_intensity": 0, "raman_active": true, "kinetic_energy": "O 54%, V 46%"}, {"frequency_cm-1": 220, "symmetry": "E (⊥ c)", "relative_intensity": 36, "raman_active": true, "kinetic_energy": "O 79%, V 20%"}, {"frequency_cm-1": 244, "symmetry": "E (⊥ c)", "relative_intensity": 0, "raman_active": true, "kinetic_energy": "O 86%"}, {"frequency_cm-1": 283, "symmetry": "A1 (∥ c)", "relative_intensity": 0, "raman_active": true, "kinetic_energy": "O 96%"}, {"frequency_cm-1": 303, "symmetry": "E (⊥ c)", "relative_intensity": 0, "raman_active": true, "kinetic_energy": "O 84%, V 16%"}, {"frequency_cm-1": 306, "symmetry": "E (⊥ c)", "relative_intensity": 40, "raman_active": true, "kinetic_energy": "O 62%, V 38%"}, {"frequency_cm-1": 311, "symmetry": "A2", "relative_intensity": null, "raman_active": false, "kinetic_energy": "O 61%, V 38%"}, {"frequency_cm-1": 351, "symmetry": "E (⊥ c)", "relative_intensity": 12, "raman_active": true, "kinetic_energy": "O 87%"}, {"frequency_cm-1": 353, "symmetry": "E (⊥ c)", "relative_intensity": 2, "raman_active": true, "kinetic_energy": "O 83%, V 17%"}, {"frequency_cm-1": 370, "symmetry": "E (⊥ c)", "relative_intensity": 19, "raman_active": true, "kinetic_energy": "O 79%, V 21%"}, {"frequency_cm-1": 372, "symmetry": "A1 (∥ c)", "relative_intensity": 0, "raman_active": true, "kinetic_energy": "O 86%"}, {"frequency_cm-1": 390, "symmetry": "E (⊥ c)", "relative_intensity": 10, "raman_active": true, "kinetic_energy": "O 83%, V 17%"}, {"frequency_cm-1": 434, "symmetry": "A1 (∥ c)", "relative_intensity": 0, "raman_active": true, "kinetic_energy": "O 66%, V 34%"}, {"frequency_cm-1": 436, "symmetry": "E (⊥ c)", "relative_intensity": 23, "raman_active": true, "kinetic_energy": "O 72%, V 28%"}, {"frequency_cm-1": 437, "symmetry": "A2", "relative_intensity": null, "raman_active": false, "kinetic_energy": "O 76%, V 24%"}, {"frequency_cm-1": 480, "symmetry": "E (⊥ c)", "relative_intensity": 6, "raman_active": true, "kinetic_energy": "V 51%, O 49%", "motion": "stretches V–O"}, {"frequency_cm-1": 495, "symmetry": "A1 (∥ c)", "relative_intensity": 3, "raman_active": true, "kinetic_energy": "O 82%, V 18%"}, {"frequency_cm-1": 523, "symmetry": "A2", "relative_intensity": null, "raman_active": false, "kinetic_energy": "O 99%", "motion": "stretches V–O"}, {"frequency_cm-1": 527, "symmetry": "A1 (∥ c)", "relative_intensity": 0, "raman_active": true, "kinetic_energy": "V 52%, O 48%"}, {"frequency_cm-1": 662, "symmetry": "E (⊥ c)", "relative_intensity": 100, "raman_active": true, "kinetic_energy": "O 76%, V 24%", "motion": "stretches V–O"}, {"frequency_cm-1": 721, "symmetry": "E (⊥ c)", "relative_intensity": 62, "raman_active": true, "kinetic_energy": "O 60%, V 40%", "motion": "stretches V–O"}, {"frequency_cm-1": 852, "symmetry": "A2", "relative_intensity": null, "raman_active": false, "kinetic_energy": "O 89%", "motion": "stretches V–O"}, {"frequency_cm-1": 895, "symmetry": "A1 (∥ c)", "relative_intensity": 0, "raman_active": true, "kinetic_energy": "O 87%", "motion": "stretches V–O"}, {"frequency_cm-1": 920, "symmetry": "E (⊥ c)", "relative_intensity": 1, "raman_active": true, "kinetic_energy": "O 81%, V 19%", "motion": "stretches V–O"}, {"frequency_cm-1": 959, "symmetry": "A2", "relative_intensity": null, "raman_active": false, "kinetic_energy": "O 79%, V 21%", "motion": "stretches V–O"}, {"frequency_cm-1": 961, "symmetry": "A1 (∥ c)", "relative_intensity": 4, "raman_active": true, "kinetic_energy": "O 80%, V 20%", "motion": "stretches V–O"}, {"frequency_cm-1": 1000, "symmetry": "E (⊥ c)", "relative_intensity": 0, "raman_active": true, "kinetic_energy": "O 77%, V 23%", "motion": "stretches V–O"}, {"frequency_cm-1": 1012, "symmetry": "A1 (∥ c)", "relative_intensity": 16, "raman_active": true, "kinetic_energy": "O 75%, V 25%", "motion": "stretches V–O"}]}, "structure": {"cell": {"a": 8.645, "c": 5.063}, "sites": [["K", "3c", 0.3909, 0, 0], ["V", "2b", "1/3", "2/3", 0.4677], ["V", "3c", 0.7712, 0, 0.4791], ["O", "2b", "1/3", "2/3", 0.7893], ["O", "3c", 0.1685, 0, 0.4097], ["O", "3c", 0.7512, 0, 0.7929], ["O", "6d", 0.1684, 0.7071, 0.3498]], "relaxed_in": "r²SCAN", "starting_structure": "a measured one from the Crystallography Open Database"}, "ground_state": {"method": "r²SCAN", "program": "dft", "energy_above_hull_meV_per_atom": 0, "magnetic_order": "none"}, "notes_on_the_results": {"notes": ["The Born charges, as means over directions and each element's atoms, are 1.25 for K, 5.18 for V and −2.12 for O. A line's dipole needn't follow from the mean Born charges, since their principal values run from 2.47 to 8.09 for V and from −6.05 to −0.58 for O."]}, "run_times": {"this_property": ["r²SCAN DFPT Γ-point phonons, permittivity and Born charges with their ground state (22 atoms, 48 k-points, further k-points of its own for the field's response): 2.5 min on 4 vCPUs (Intel Xeon 6975P-C)."]}}